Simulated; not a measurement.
{"formula": "InGaP2", "space_group": "P-4m2", "property": "lattice thermal conductivity", "of": {"temperature_K": 600}, "method": {"name": "the phonons' Boltzmann equation with three-phonon, four-phonon and isotope scattering, and wave-like tunnelling between branches, on forces from r²SCAN", "program": "The DFT code, phono3py 4.13 and FourPhonon 1.3, with our own scripts for the force constants", "known_error": "In our test of r²SCAN near 300 K on 44 crystals that are bonded in three dimensions, it lay typically 13% above single crystals' measured values and 50% above polycrystals', and one in ten was off by a factor of 2."}, "notes": ["The conductivity is the ordered model's. Scattering by disorder is left out, so the disordered alloy's may be several times lower, above all where it mixes unlike masses.", "The conductivity is a mean over directions, for the perfect lattice as it is at 0 K, whether or not that survives to this temperature.", "The force constants were fitted to the forces in 128 randomly displaced supercells, with Born charges found by perturbation theory with r²SCAN.", "The strongest bonds set the cubic forces' share, which says little of a loosely held atom.", "The carriers' medians are weighted by the heat that each mode carries, and that of the free path needn't be the product of the other two. These medians follow whichever modes still carry the heat, so more scattering can raise them.", "Branches are counted from the lowest at each wavevector.", "The phonons' mesh has 3,757 wavevectors, and a listed mode's share of the heat is that of all its equivalent wavevectors together. The modes nearest Γ also stand for the longer waves that the mesh misses, so their shares, and those of the lowest frequencies, depend on the mesh. The four-phonon rates are sampled at random, so the lifetime and share of a mode that is scattered mostly that way can be far off.", "The grains' walls are taken to scatter every phonon.", "Wavevectors q are in the reciprocal axes of the conventional cell.", "The remaining notes are on the crystal's structure and ground state.", "The gap in r²SCAN is typically 20 to 30% too narrow, by our tests."], "caution": "The crystal's structure or ground state is in some doubt; see the notes after the results.", "values": {"conductivity_W_per_m_K": 23, "conductivity_by_axis_W_per_m_K": {"a": 24, "b": 24, "c": 20}, "isotopically_pure_conductivity_W_per_m_K": 23, "conductivity_in_100_nm_grains_W_per_m_K": 9.3, "lattice_thermal_diffusivity_mm2_per_s": 13, "isochoric_heat_capacity_MJ_per_m3_K": 1.76, "heat_carriers": {"median_free_path_nm": 200, "median_speed_km_per_s": 2.6, "median_lifetime_ps": 74, "percent_of_heat_capacity_that_carries_half_the_heat": 1.5}, "frequency_below_which_heat_is_carried_cm-1": {"50%": 59, "90%": 103}, "percent_of_heat_by_frequency_cm-1": {"0 to 20": 8, "20 to 40": 15, "40 to 60": 29, "60 to 80": 26, "80 to 100": 11, "100 to 120": 7, "120 to 140": 1, "over 140": 4}, "percent_of_heat_by_branch": {"1": 29, "2": 32, "3": 24, "4": 8, "5": 6, "6": 1, "7 to 12": 0}, "modes_that_carry_the_most_heat": [{"branch": 3, "at": "q = (2/17, 1/17, 1/13)", "equivalent_wavevectors": 16, "frequency_cm-1": 63, "speed_km_per_s": 4.9, "lifetime_ps": 84, "percent_of_heat": 2.1}, {"branch": 1, "at": "q = (1/17, 0, 1/13)", "equivalent_wavevectors": 8, "frequency_cm-1": 18, "speed_km_per_s": 2.6, "lifetime_ps": 400, "percent_of_heat": 1.9}, {"branch": 3, "at": "q = (1/17, 0, 2/13)", "equivalent_wavevectors": 8, "frequency_cm-1": 56, "speed_km_per_s": 5.2, "lifetime_ps": 120, "percent_of_heat": 1.8}, {"branch": 3, "at": "q = (1/17, 0, 0)", "equivalent_wavevectors": 4, "frequency_cm-1": 28, "speed_km_per_s": 5.5, "lifetime_ps": 130, "percent_of_heat": 1.6}, {"branch": 2, "at": "q = (1/17, 0, 1/13)", "equivalent_wavevectors": 8, "frequency_cm-1": 19, "speed_km_per_s": 2.9, "lifetime_ps": 290, "percent_of_heat": 1.6}, {"branch": 3, "at": "q = (0, 0, 1/13)", "equivalent_wavevectors": 2, "frequency_cm-1": 23, "speed_km_per_s": 5.1, "lifetime_ps": 330, "percent_of_heat": 1.6}, {"branch": 3, "at": "q = (1/17, 1/17, 1/13)", "equivalent_wavevectors": 8, "frequency_cm-1": 45, "speed_km_per_s": 5.2, "lifetime_ps": 95, "percent_of_heat": 1.6}, {"branch": 3, "at": "q = (2/17, 1/17, 0)", "equivalent_wavevectors": 8, "frequency_cm-1": 57, "speed_km_per_s": 4.8, "lifetime_ps": 120, "percent_of_heat": 1.5}], "heat_capacity_weighted_anharmonic_linewidth_percent_of_frequency": 0.82, "cubic_forces_at_classical_thermal_displacements_percent_of_harmonic": 22, "four_phonon_percent_of_heat_carrying_phonons_scattering": 38, "tunnelling_percent_of_conductivity": 0}, "structure": {"cell": {"a": 4.002, "c": 5.718}, "sites": [["In", "1a", 0, 0, 0], ["Ga", "1c", 0.5, 0.5, 0.5], ["P", "2g", 0, 0.5, 0.2714]], "relaxed_in": "r²SCAN", "starting_structure": "an ordered model of a disordered alloy, made by putting other elements into a structure from the Materials Project or the Crystallography Open Database and relaxing it with the learned potential PET-OMat"}, "ground_state": {"method": "r²SCAN", "program": "dft", "energy_above_hull_meV_per_atom": 29, "magnetic_order": "none"}, "notes_on_the_results": {"notes": ["The conductivity would be 82% higher without four-phonon scattering, and 2% lower in the relaxation-time approximation. The rise without four-phonon scattering is more than those collisions' share suggests, partly since it rests on modes with little other scattering, which are sampled coarsely.", "Our own correction for the longest sound waves, which phono3py's mesh samples poorly, gives 7% of the conductivity.", "A separate calculation of its harmonic spectrum, by frozen waves, found no imaginary mode at its own wavevectors.", "The remaining notes are on the crystal's structure and ground state.", "Another structure of this formula, one from Alexandria in space group I-42d, lies 17 meV per atom below the crystal."]}, "run_times": {"this_property": ["Drawing of randomly displaced supercells: 1 s on 4 vCPUs (AMD EPYC).", "r²SCAN single point, 116 runs: from 5 s (16 atoms, 16 k-points) to 22 s (28 atoms, 12 k-points) on 4 vCPUs (AMD EPYC), summing to 23 min.", "r²SCAN single point, 16 runs: from 5 s (32 atoms, 12 k-points) to 14 s (32 atoms, 3×3×3 k-mesh) on 16 vCPUs (AMD EPYC), summing to 2.5 min.", "r²SCAN DFPT permittivity and Born charges with their ground state (4 atoms, 256 k-points, 864-point k-mesh for the density and further k-points of its own for the field's response): 60 s on 4 vCPUs (AMD EPYC).", "phono3py and FourPhonon, phonon Boltzmann transport with three-phonon scattering and randomly sampled four-phonon processes, after a fit of force constants to given forces (4 atoms, 3,757 three-phonon q-points): 2.4 min on 16 vCPUs (Intel Xeon).", "Together these used 2.9 vCPU-hours."]}}